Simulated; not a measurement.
{"material": "amorphous SiO₂/largely crystalline HfO₂ with an oxide layer of 75% B and 25% In", "family": "dipole layers between amorphous silica and largely crystalline hafnia", "design": {"dopant": "B", "codopant": "In", "share": 25}, "added_cations_1e14_per_cm2": {"B": 5.44, "In": 1.81}, "method": "Learned potentials made this structure. NEP89 quenched the two films, and PET-MAD relaxed them, and then, with every mass set to 25 u, melted the middle of the stack at 5000 K, held it at 3200 K for 4.5 ps, cooled it to 1400 K in 9 ps and then to 100 K, and relaxed it. r²SCAN at 500 eV (PAW, Γ point, dipole correction) then relaxed it for up to 12 steps, towards 0.12 eV/Å. Atoms tagged 0 stayed where the potentials put them, and those tagged 2 moved as one body. The undoped stacks' and crystalline oxides' values were calculated beforehand in the DFT code, with the same PAW files. A threshold shift is the vacuum step of a blank, which is the same stack with a layer of HfO₂, less this stack's.", "check_against_measurements": "This method missed its check: for six elements, differences between mean shifts were 0.32 V off, where 0.25 was allowed and predicting no change gives 0.44. That supports a large change's direction, and not its size. The other quantities are unchecked. No measured shift was compared for B. No measured shift was compared for In.", "limits": "There is no silicon channel, gate metal or fixed charge, and the layer was put at the interface by hand. The potentials have no explicit long-range electrostatics. PET-MAD's energies favour large dipoles more than r²SCAN's do, so it probably exaggerates differences between layers. The slab's free faces can set its gap. The melt's height is fixed by an assumed volume for each oxide, which the added thickness mostly repeats.", "note": "This is one small glass. Its step scatters from glass to glass by 0.6 to 1.2 V, depending on the layer, so only the mean of many is a prediction. A state's shares are as the DFT code divides it among the atoms, and another division would give other shares.", "zero_of_the_shifts": "The blank only adds HfO₂ to HfO₂, which should shift nothing, yet its vacuum step lies 0.26 ± 0.05 V from that of the stack with no layer, for an unknown cause. So the zero of these shifts is unsure by about that much, and those from the blank were mostly more negative than the measured ones. This layer's mean shift is negative from the blank and positive from the stack with no layer, so the calculation doesn't show which way it moves a threshold.", "threshold_shift_of_all_cells_V": {"mean": -0.153, "standard_error": 0.076, "cells": 126, "mean_from_the_stack_with_no_layer": 0.111}, "r2SCAN": {"vacuum_step_hafnia_less_silica_eV": -1.482, "slab_gap_eV": 3.911, "highest_filled_state_shares": {"O": 0.95, "Si": 0.0, "Hf": 0.05, "B": 0.0, "In": 0.0}, "lowest_empty_state_shares": {"O": 0.51, "Si": 0.01, "Hf": 0.25, "B": 0.02, "In": 0.2}, "threshold_shift_V": -0.358, "largest_force_left_eV_per_angstrom": 0.071, "dopants": {"B": {"effective_coordination_number": 2.97, "oxygen_bond_angstrom": 1.373, "share_of_its_oxygens_on_Si": 0.41, "share_of_its_oxygens_on_Hf": 0.53}, "In": {"effective_coordination_number": 4.0, "oxygen_bond_angstrom": 2.063, "share_of_its_oxygens_on_Si": 0.22, "share_of_its_oxygens_on_Hf": 0.78}}, "Si_O_Si_bridges": 43, "oxygens_on_one_Si": 10, "O_O_bonds": 0}, "structure_from_the_learned_potentials": {"cell_angstrom": [10.5, 10.5, 29.0], "elements": "O Si O Si O O Si Si O Si O Si O O O O Si O O O O Si Si O O O Si O O O O O Si O O O O Si O O O O Si O O Si Si Si O O O Si O O Si O O O O O O Si Si O O O O O Si Si Si Si O Hf O O Hf O O O Hf Hf O O O Hf O Hf O Hf O O Hf O O O O Hf O O O O O Hf Hf O O Hf Hf O O Hf Hf O Hf O O Hf O O O O O O O O Hf O Hf O Hf O O O O O O Hf O O O Hf Hf Hf B O In B O O O O B O O O B O O B O B In O", "tags": "00111000011111000101011110011001010101110110101111110011011000000000001111222222211212111121222212111111212122222222212111122221112212121111211111111111111111111111", "positions_angstrom": [[10.264, 2.8, 5.495], [2.263, 7.018, 7.04], [4.738, 5.405, 12.698], [7.752, 0.375, 12.074], [2.901, 6.206, 11.052], [3.798, 2.827, 8.284], [10.419, 5.594, 7.535], [8.931, 3.667, 6.004], [3.517, 6.931, 6.036], [6.077, 5.473, 13.594], [5.692, 1.93, 9.808], [4.149, 2.439, 9.808], [7.849, 4.248, 11.072], [5.191, 10.038, 10.792], [2.628, 7.058, 8.62], [5.298, 7.05, 7.86], [6.586, 6.3, 8.453], [9.086, 10.107, 12.554], [7.691, 7.498, 8.518], [8.822, 6.695, 10.682], [1.378, 5.684, 6.856], [0.114, 0.06, 12.734], [3.632, 10.231, 11.033], [9.281, 2.414, 10.002], [0.764, 10.375, 11.236], [4.754, 1.205, 6.343], [3.985, 2.627, 6.68], [7.556, 0.21, 10.459], [3.1, 3.908, 15.397], [5.816, 10.239, 8.314], [1.142, 0.468, 6.125], [3.315, 10.213, 12.623], [9.658, 3.0, 8.565], [3.098, 8.884, 10.365], [2.437, 2.69, 6.132], [2.503, 4.169, 12.739], [10.167, 6.987, 8.312], [7.547, 5.814, 11.123], [3.987, 3.782, 10.675], [6.507, 10.408, 12.927], [7.506, 3.908, 5.218], [5.858, 6.293, 14.946], [6.115, 0.354, 9.776], [3.308, 9.922, 7.435], [0.352, 1.581, 13.242], [5.055, 7.336, 6.273], [0.45, 9.408, 9.955], [9.063, 7.576, 9.341], [6.349, 5.929, 10.014], [8.049, 1.96, 12.31], [9.388, 9.118, 9.659], [3.548, 4.9, 11.744], [1.452, 8.335, 6.532], [1.031, 9.946, 8.532], [2.419, 7.442, 10.155], [3.241, 1.189, 10.389], [5.306, 8.948, 6.05], [0.888, 7.889, 10.433], [7.154, 6.209, 12.634], [5.923, 6.235, 5.408], [10.247, 4.506, 8.717], [1.723, 9.815, 7.11], [6.281, 4.722, 5.979], [6.855, 5.044, 7.468], [4.933, 3.802, 6.051], [8.547, 2.899, 7.387], [9.44, 5.187, 6.314], [0.447, 2.175, 7.98], [0.943, 2.064, 6.411], [4.836, 10.209, 7.008], [2.079, 4.466, 14.276], [8.819, 3.048, 11.425], [4.573, 8.029, 19.853], [0.556, 9.116, 18.473], [0.64, 6.451, 23.719], [0.635, 8.893, 23.78], [9.39, 2.505, 23.358], [2.386, 6.5, 21.76], [4.136, 6.45, 23.717], [2.387, 1.253, 21.776], [2.386, 7.746, 23.349], [0.948, 4.113, 18.555], [0.451, 2.411, 19.528], [9.386, 9.225, 21.967], [4.164, 5.45, 20.116], [5.889, 2.505, 23.358], [1.755, 0.299, 17.955], [5.7, 9.741, 19.235], [9.874, 5.067, 18.003], [2.67, 6.938, 19.666], [5.884, 6.504, 21.76], [9.371, 9.483, 15.528], [0.639, 5.088, 22.242], [2.387, 3.971, 21.961], [7.638, 8.893, 23.782], [0.638, 3.65, 23.777], [9.519, 0.081, 18.051], [9.387, 7.749, 23.351], [7.566, 10.372, 20.123], [6.777, 8.087, 18.322], [7.686, 5.683, 20.021], [5.427, 5.991, 17.688], [4.058, 0.264, 19.937], [9.542, 6.372, 19.471], [4.137, 10.339, 22.258], [6.557, 1.936, 15.341], [9.39, 6.501, 21.763], [8.19, 9.33, 17.141], [7.638, 10.341, 22.261], [5.889, 3.975, 21.963], [7.638, 1.208, 23.735], [2.388, 2.503, 23.358], [0.637, 10.34, 22.259], [9.391, 3.971, 21.959], [7.641, 5.087, 22.24], [0.641, 1.206, 23.735], [4.135, 8.891, 23.779], [9.173, 1.206, 19.669], [4.138, 1.205, 23.734], [1.085, 9.041, 16.201], [0.69, 7.639, 19.865], [10.052, 3.615, 12.314], [2.348, 5.553, 18.145], [5.888, 9.229, 21.971], [7.641, 3.65, 23.773], [5.888, 1.257, 21.776], [5.886, 7.747, 23.349], [0.684, 3.639, 14.389], [5.546, 7.596, 16.444], [6.787, 8.952, 15.667], [4.137, 5.087, 22.242], [2.386, 9.226, 21.968], [4.93, 3.16, 17.626], [9.388, 1.252, 21.777], [0.612, 10.413, 20.154], [7.636, 6.452, 23.713], [4.747, 9.218, 17.441], [2.195, 1.208, 19.649], [0.681, 5.164, 20.17], [2.452, 8.386, 18.261], [4.137, 3.648, 23.774], [6.808, 2.415, 17.44], [2.992, 9.774, 16.76], [5.851, 6.463, 19.633], [3.364, 9.355, 13.666], [6.501, 3.925, 13.933], [5.881, 0.112, 14.776], [2.837, 7.14, 14.661], [6.776, 0.375, 17.664], [9.388, 7.931, 18.082], [0.716, 9.672, 13.962], [7.454, 3.825, 16.162], [0.181, 9.401, 15.22], [2.955, 8.053, 13.631], [8.054, 2.612, 18.925], [1.984, 6.088, 14.476], [6.877, 3.281, 15.058], [3.916, 1.167, 16.827], [3.544, 7.278, 15.847], [3.83, 2.296, 17.523], [3.915, 9.856, 14.842], [0.202, 2.933, 13.301], [3.869, 5.014, 16.855], [2.737, 2.73, 18.295]]}, "structure_after_r2SCAN": {"cell_angstrom": [10.5, 10.5, 29.0], "elements": "O Si O Si O O Si Si O Si O Si O O O O Si O O O O Si Si O O O Si O O O O O Si O O O O Si O O O O Si O O Si Si Si O O O Si O O Si O O O O O O Si Si O O O O O Si Si Si Si O Hf O O Hf O O O Hf Hf O O O Hf O Hf O Hf O O Hf O O O O Hf O O O O O Hf Hf O O Hf Hf O O Hf Hf O Hf O O Hf O O O O O O O O Hf O Hf O Hf O O O O O O Hf O O O Hf Hf Hf B O In B O O O O B O O O B O O B O B In O", "tags": "00111000011111000101011110011001010101110110101111110011011000000000001111222222211212111121222212111111212122222222212111122221112212121111211111111111111111111111", "positions_angstrom": [[10.264, 2.8, 5.495], [2.263, 7.018, 7.04], [4.764, 5.395, 12.717], [7.731, 0.402, 12.095], [2.963, 6.254, 11.051], [3.798, 2.827, 8.284], [10.419, 5.594, 7.535], [8.931, 3.667, 6.004], [3.517, 6.931, 6.036], [6.104, 5.521, 13.601], [5.7, 1.935, 9.811], [4.162, 2.459, 9.808], [7.855, 4.268, 11.086], [5.193, 10.051, 10.808], [2.628, 7.058, 8.62], [5.298, 7.05, 7.86], [6.586, 6.3, 8.453], [9.067, 10.135, 12.574], [7.691, 7.498, 8.518], [8.832, 6.698, 10.672], [1.378, 5.684, 6.856], [0.099, 0.078, 12.734], [3.634, 10.258, 11.034], [9.284, 2.424, 10.006], [0.745, 10.39, 11.236], [4.754, 1.205, 6.343], [3.985, 2.627, 6.68], [7.546, 0.206, 10.48], [3.129, 3.977, 15.384], [5.816, 10.239, 8.314], [1.142, 0.468, 6.125], [3.305, 10.24, 12.618], [9.658, 3.0, 8.565], [3.103, 8.922, 10.338], [2.437, 2.69, 6.132], [2.504, 4.233, 12.725], [10.167, 6.987, 8.312], [7.552, 5.832, 11.12], [4.008, 3.805, 10.674], [6.484, 10.475, 12.972], [7.506, 3.908, 5.218], [5.861, 6.35, 14.946], [6.114, 0.356, 9.779], [3.308, 9.922, 7.435], [0.356, 1.595, 13.251], [5.055, 7.336, 6.273], [0.452, 9.414, 9.956], [9.065, 7.581, 9.333], [6.351, 5.934, 10.016], [8.046, 1.984, 12.31], [9.393, 9.118, 9.661], [3.577, 4.93, 11.739], [1.452, 8.335, 6.532], [1.031, 9.946, 8.532], [2.439, 7.47, 10.15], [3.249, 1.217, 10.394], [5.306, 8.948, 6.05], [0.908, 7.901, 10.443], [7.164, 6.26, 12.626], [5.923, 6.235, 5.408], [10.247, 4.506, 8.717], [1.723, 9.815, 7.11], [6.281, 4.722, 5.979], [6.855, 5.044, 7.468], [4.933, 3.802, 6.051], [8.547, 2.899, 7.387], [9.44, 5.187, 6.314], [0.447, 2.175, 7.98], [0.943, 2.064, 6.411], [4.836, 10.209, 7.008], [2.091, 4.513, 14.265], [8.824, 3.064, 11.425], [4.59, 8.137, 19.856], [0.583, 9.216, 18.484], [0.668, 6.582, 23.728], [0.663, 9.024, 23.79], [9.418, 2.636, 23.367], [2.414, 6.631, 21.77], [4.164, 6.581, 23.727], [2.415, 1.384, 21.786], [2.414, 7.877, 23.359], [0.963, 4.231, 18.553], [0.482, 2.524, 19.526], [9.414, 9.356, 21.977], [4.194, 5.562, 20.127], [5.917, 2.636, 23.368], [1.792, 0.39, 17.973], [5.711, 9.85, 19.227], [9.9, 5.188, 18.006], [2.693, 7.038, 19.671], [5.912, 6.635, 21.769], [9.395, 9.578, 15.558], [0.667, 5.218, 22.252], [2.415, 4.102, 21.97], [7.666, 9.024, 23.792], [0.666, 3.78, 23.786], [9.546, 0.187, 18.06], [9.415, 7.88, 23.36], [7.598, 10.488, 20.128], [6.798, 8.193, 18.345], [7.715, 5.8, 20.039], [5.438, 6.089, 17.703], [4.086, 0.379, 19.932], [9.563, 6.481, 19.473], [4.165, 10.47, 22.268], [6.73, 2.001, 15.358], [9.418, 6.632, 21.773], [8.213, 9.432, 17.165], [7.666, 10.472, 22.27], [5.917, 4.106, 21.973], [7.666, 1.338, 23.745], [2.416, 2.634, 23.368], [0.665, 10.47, 22.268], [9.419, 4.102, 21.968], [7.669, 5.218, 22.249], [0.669, 1.337, 23.744], [4.163, 9.022, 23.788], [9.213, 1.313, 19.677], [4.166, 1.336, 23.743], [1.112, 9.134, 16.207], [0.714, 7.744, 19.872], [10.062, 3.625, 12.314], [2.373, 5.656, 18.149], [5.916, 9.36, 21.98], [7.669, 3.781, 23.782], [5.916, 1.388, 21.786], [5.914, 7.878, 23.359], [0.712, 3.662, 14.379], [5.57, 7.674, 16.439], [6.814, 9.031, 15.69], [4.165, 5.218, 22.251], [2.414, 9.356, 21.977], [4.948, 3.26, 17.582], [9.416, 1.383, 21.787], [0.641, 10.531, 20.162], [7.664, 6.583, 23.723], [4.764, 9.306, 17.428], [2.22, 1.325, 19.645], [0.709, 5.271, 20.172], [2.476, 8.482, 18.269], [4.165, 3.779, 23.784], [6.836, 2.521, 17.453], [3.01, 9.864, 16.765], [5.876, 6.577, 19.638], [3.376, 9.39, 13.665], [6.577, 3.991, 13.953], [5.888, 0.215, 14.836], [2.841, 7.184, 14.67], [6.771, 0.48, 17.664], [9.404, 8.039, 18.105], [0.71, 9.684, 13.953], [7.496, 3.943, 16.199], [0.196, 9.465, 15.227], [2.963, 8.087, 13.634], [8.107, 2.713, 18.914], [1.982, 6.132, 14.501], [6.97, 3.369, 15.084], [3.938, 1.263, 16.779], [3.557, 7.329, 15.851], [3.851, 2.389, 17.487], [3.929, 9.897, 14.837], [0.215, 2.949, 13.298], [3.88, 5.112, 16.841], [2.766, 2.816, 18.272]]}, "run_times": ["melt and quench of 2 cells with the learned potential PET-MAD, 64 runs (164 atoms): 2,029 to 5,369 s each on 4 vCPUs (AMD EPYC, Intel Xeon).", "r²SCAN relaxation, 127 runs (164 atoms): 110 to 740 s each on 16 vCPUs (AMD EPYC, Intel Xeon).", "HSE06 single point, 4 runs (164 atoms): 589 to 679 s each on 16 vCPUs (AMD EPYC)."]}